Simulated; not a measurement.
{"formula": "ZrWMo", "space_group": "Imma", "property": "surface energy and work function", "of": {"face": "(0 1 1)", "termination": "half a plane of W, with Zr at 0.55 Å beneath it as cut"}, "method": {"name": "r²SCAN on a slab", "program": "dft", "known_error": "In our r²SCAN tests, work functions were 0.2 eV too low on average and up to 0.7 (37 faces of 16 crystals), and five elements' mean surface energies within 21% of measurement; compounds' are untested."}, "notes": ["The surface stress is rough: in our test on one face of a metal, it went from 0.8 to 1.9 N/m with the mesh and the thickness.", "The cut leaves half of one plane on each side, and a face that ends in a whole plane can have very different values.", "The cut breaks 20.0 Zr–W (3.15 to 3.16 Å), 16.0 Zr–Mo (3.16 Å), 12.0 Zr–Zr (3.29 to 3.31 Å), 8.0 W–Mo (2.69 Å) and 4.0 W–W (2.70 Å) bonds per nm², for the two new faces together.", "The slab is bare and stoichiometric. A learned potential (PET-OMat) chose its cut and starting positions, from which r²SCAN relaxed it. A reconstruction may have been missed, and no other thickness was tried.", "The values leave out spin–orbit coupling."], "values": {"surface_energy_J_per_m2": 3.14, "work_function_eV": 3.06, "tensile_surface_stress_averaged_over_directions_N_per_m": 1.9, "outer_atoms_move_out_from_slab_middle_A": {"W": -0.29}}, "structure": {"cell": {"a": 5.362, "b": 5.405, "c": 7.611}, "sites": [["Zr", "4e", 0, 0.25, 0.625], ["W", "4a", 0, 0, 0], ["Mo", "4c", 0.25, 0.25, 0.25]], "relaxed_in": "r²SCAN", "starting_structure": "a calculated one from the Materials Project", "slab": {"atoms": 48, "thickness_A": 17.6, "surface_cell": {"a": 5.38, "b": 9.3, "gamma": 89.7}}}, "ground_state": {"method": "r²SCAN", "program": "dft", "energy_above_hull_meV_per_atom": 4, "magnetic_order": "none"}, "notes_on_the_results": {"notes": ["Another cut of this face gives 3.04 J/m², as the mean of its two sides."]}, "run_times": {"this_property": ["The learned potential PET-OMat, first guess at the structure, which DFT may not use (6 atoms): 5 s on 4 vCPUs (AMD EPYC).", "The learned potential PET-OMat, screening and relaxations of candidate slabs, 3 runs (at most 112 atoms): from 39 s (1 face) to 2.0 min (12 faces) on 16 vCPUs, summing to 3.5 min.", "r²SCAN relaxation in a fixed cell, 6 runs (cell with vacuum): from 57 s (48 atoms, 28 k-points, 6 steps) to 3.8 min (24 atoms, 49 k-points, 6 steps) on 16 vCPUs, summing to 13 min.", "r²SCAN single point, 10 runs: from 24 s (6 atoms, 1,815 k-points) to 2.8 min (48 atoms, 66 k-points, cell with vacuum) on 16 vCPUs, summing to 12 min.", "r²SCAN single point (48 atoms, 66 k-points, cell with vacuum): 6 s on one H100 GPU.", "r²SCAN single point (12 atoms, 900 k-points): 84 s on 4 vCPUs (Intel Xeon Platinum 8488C).", "Together these used 7.7 vCPU-hours and 6 s of an H100.", "These runs were for 6 cuts of its faces together."]}}